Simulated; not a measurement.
{"formula": "BaSr2MnSe4", "space_group": "Cmcm", "property": "electronic permittivity and Born charges", "method": {"name": "HSE06 perturbation theory, with the ions held, on the structure from r²SCAN+rVV10, in its magnetic order and averaged over that order's domains", "program": "dft", "known_error": "In our tests of HSE06 on 15 magnetic insulators, beside four in which it gave no value or didn't finish, the electronic permittivity was typically 6% from the measured one, and no crystal's mean error was much over 10%, except in two compounds of Eu, whose values were 20 and 51% too high."}, "notes": ["The indices and the reflectance, at normal incidence, hold well below the gap and above the vibrations, and the polarisability is by Clausius and Mossotti's relation. A single permittivity is a mean over directions, and the single index and the reflectance follow from the mean electronic permittivity. The principal indices are listed lowest first, and the birefringence is their spread.", "Tensors have x along a and y in the plane of a and b, and a Born tensor is that of the atom at its site's listed position, with a row for each direction of the field. An element's sites are numbered in the structure's order.", "The remaining notes are on the crystal's structure and ground state.", "Without a U, the gap in r²SCAN+rVV10 of a compound with moments on an open d shell can be several times too narrow.", "r²SCAN+rVV10 can choose the wrong magnetic order, or give one to a crystal that really has none."], "caution": "Some of these results are doubtful; see the notes after them.", "values": {"electronic_permittivity": 4.98, "refractive_index": 2.23, "principal_refractive_indices": [2.221, 2.225, 2.247], "birefringence": 0.026, "reflectance_below_the_gap": 0.145, "electronic_polarisability_Å3_per_formula_unit": 32.6, "electronic_permittivity_tensor": [[5.05, 0, 0], [0, 4.93, 0], [0, 0, 4.95]], "born_charges_e": [{"site": "Ba", "mean": 2.7, "tensor": [[2.73, 0, 0], [0, 3.02, 0], [0, 0, 2.35]]}, {"site": "Sr", "mean": 2.33, "tensor": [[2.37, 0, 0], [0, 2.2, -0.06], [0, -0.15, 2.41]]}, {"site": "Mn", "mean": 1.77, "tensor": [[2.0, 0, 0], [0, 1.61, 0], [0, 0, 1.71]]}, {"site": "Se1", "mean": -2.43, "tensor": [[-2.63, 0, 0], [0, -2.53, 0.36], [0, 0.34, -2.14]]}, {"site": "Se2", "mean": -2.24, "tensor": [[-2.87, 0, 0], [0, -2.11, 0], [0, 0, -1.75]]}, {"site": "Se3", "mean": -2.23, "tensor": [[-1.99, 0, 0], [0, -2.19, 0.18], [0, 0.17, -2.5]]}]}, "structure": {"cell": {"a": 4.357, "b": 14.578, "c": 15.095}, "sites": [["Ba", "4c", 0, 0.1129, 0.25], ["Sr", "8f", 0, 0.3686, 0.0522], ["Mn", "4c", 0, 0.8424, 0.25], ["Se", "4a", 0, 0, 0], ["Se", "4c", 0, 0.4371, 0.25], ["Se", "8f", 0, 0.2688, 0.6249]], "relaxed_in": "r²SCAN+rVV10", "starting_structure": "a calculated one from the Alexandria database"}, "ground_state": {"method": "r²SCAN+rVV10", "program": "dft", "energy_above_hull_meV_per_atom": 39, "magnetic_order": "antiferromagnetic"}, "notes_on_the_results": {"notes": ["Those differ slightly, which adds to the error of any difference between the runs, and can by itself fail a check.", "The field's k-mesh was a little too coarse. So HSE06's response is corrected by half of the change that PBEsol+U shows from that mesh to a converged one, since HSE06's electronic permittivity changed by about that share in our tests. Uncorrected, the mean electronic permittivity is 4.88.", "The structure's stability wasn't tested in HSE06. In r²SCAN+rVV10 a vibration at Γ is imaginary, at 37i cm⁻¹."]}, "run_times": {"this_property": ["HSE06 single point (32 atoms, 6 k-points, spin-polarised): 3.1 min on 16 vCPUs (Intel Xeon).", "HSE06 DFPT permittivity and Born charges with their ground state (32 atoms, 6 k-points, spin-polarised): 88 min on 32 vCPUs (Intel Xeon).", "PBEsol+U single point (32 atoms, 12 k-points, spin-polarised): 40 s on 4 vCPUs (AMD EPYC).", "PBEsol+U single point (32 atoms, 48 k-points, spin-polarised): 40 s on 16 vCPUs (Intel Xeon).", "PBEsol+U single point with band energies, 3 runs (32 atoms, 48 k-points, spin-polarised): from 35 s (bands at 30 k-points) to 49 s (bands at 10 k-points) on 16 vCPUs, summing to 2.2 min.", "PBEsol+U DFPT permittivity and Born charges with their ground state (32 atoms, 6 k-points, spin-polarised): 10 min on 16 vCPUs (Intel Xeon).", "PBEsol+U DFPT permittivity and Born charges with their ground state (32 atoms, 20 k-points, further k-points of its own for the field's response, spin-polarised): 6.3 min on 16 vCPUs (Intel Xeon).", "Together these used 53 vCPU-hours."]}}